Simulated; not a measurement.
{"material": "amorphous Ga₄₅In₄₀Sn₁₅ oxide", "family": "amorphous oxide semiconductors", "design": {"base": "Ga", "second": "Sn", "second_percent": 15, "third": "In", "third_percent": 40, "fourth": null, "fourth_percent": 0}, "nominal_atomic_percent": {"Ga": 17.48, "In": 15.53, "O": 61.17, "Sn": 5.83}, "method": "One cell of this glass, which learned potentials quenched from the melt and DFT then relaxed. One cell's values scatter about the glass's. Springs kept the hot anions from pairing. So fast a quench leaves more disorder than a real glass has, and the composition may really crystallise or unmix. VASP then calculated the cells in r²SCAN+rVV10 at one k-point, without spin. A cell counts as relaxed if no force is over 0.15 eV/Å. A learned potential proposes how the ions follow a strain or a field, and directions in which it slides are pinned. That can leave one cell's modulus a fifth too high. The moduli are Voigt's averages, an upper bound. Neighbours are counted within 1.32 times the cation's usual distance to its three nearest anions, and their means are over the cations. The mean bond length averages each kind of bond's median. The formation energy is from the elements' crystals and molecules, whose runs had their own cutoff and k-meshes, with no correction. The electrons' responses are plain r²SCAN's. The spectrum is of independent electrons on a finer mesh, with the empty bands raised by HSE06's shift. Tauc's line is fitted where α is 30,000 to 200,000 per cm, and no gap is given where it ends well below the cells' lowest transitions. The index is at 633 nm, from ε∞ in a finite field, with that spectrum's dispersion.", "check_against_measurements": {"summary": "Against measurements on dense films and bulk glasses of oxides and oxynitrides, this method's mean error, and its root-mean-square error in a change, were: density 1% low and 5% (45 cases); Young's modulus 18% low and 21% (29 cases); index 1% high and 3% (34 cases); dielectric constant κ 3% low and 37% (76 cases); Tauc gap 13% low and 23% (31 cases, and 1 with no value). Over amorphous materials of all sorts, they were 1% high and 2% for 50 bond lengths, and 1% high and 13% for 53 coordination numbers. No formation energy or thermal conductivity was compared.", "properties": {"density": {"bar": "met", "least_change_taken_as_resolved": "12%"}, "Young's modulus": {"bar": "missed, with an error in a change of 21% (23% among films), against a bar of 11% and 64% for predicting no change", "least_change_taken_as_resolved": "26%"}, "refractive index": {"bar": "missed, with an error in a change of 4.1% among films, against a bar of 3.5% and 19% for predicting no change", "least_change_taken_as_resolved": "7%"}, "dielectric constant κ": {"bar": "missed, with an error in a change of 37% (45% among films), against a bar of 15% and 90% for predicting no change", "least_change_taken_as_resolved": "57%"}, "mean bond length": {"bar": "missed, with an error in a change of 2.7% among films, against a bar of 2% and 22% for predicting no change", "least_change_taken_as_resolved": "4%"}, "mean coordination number": {"bar": "missed, with an error in a change of 13% (15% among films), against a bar of 10% and 69% for predicting no change", "least_change_taken_as_resolved": "17%"}}}, "atoms_in_the_cell": {"Ga": 18, "In": 16, "O": 63, "Sn": 6}, "density_g_per_cm3": 6.08, "youngs_modulus_gpa": 117.945, "mean_coordination": 5.175, "mean_bond_length_angstrom": 2.036, "formation_energy_ev_per_atom": -1.88, "bulk_modulus_gpa": 98.994, "shear_modulus_gpa": 45.314, "failures": [], "structure_from_the_learned_potential": {"cubic_cell_side_angstrom": 10.977, "positions_angstrom": {"Ga": [[4.61, 6.912, 6.677], [10.46, 3.968, 10.268], [8.832, 5.363, 8.279], [8.151, 10.549, 6.213], [9.841, 2.605, 4.388], [7.092, 4.555, 6.113], [3.709, 4.11, 6.659], [4.437, 0.791, 1.69], [7.408, 8.408, 8.484], [1.472, 0.17, 9.932], [2.176, 1.809, 5.271], [3.368, 3.639, 2.854], [9.981, 8.366, 1.461], [0.668, 4.638, 4.245], [6.248, 4.885, 3.162], [9.949, 10.161, 8.854], [1.937, 2.681, 0.595], [2.924, 1.942, 8.341]], "In": [[7.264, 5.885, 10.826], [10.542, 10.489, 4.121], [4.086, 8.385, 9.649], [0.639, 7.323, 9.456], [5.55, 1.945, 4.971], [6.954, 7.846, 4.95], [4.226, 9.669, 4.266], [5.865, 2.855, 8.647], [1.369, 7.64, 3.963], [6.196, 8.058, 1.736], [6.945, 0.034, 10.353], [4.097, 5.301, 10.041], [7.493, 10.848, 2.635], [9.015, 5.885, 2.737], [10.115, 0.943, 1.025], [6.529, 2.887, 1.008]], "O": [[0.35, 8.529, 0.205], [3.988, 0.373, 5.538], [8.829, 5.443, 6.36], [7.5, 1.525, 9.003], [9.449, 0.193, 7.368], [1.193, 0.239, 5.291], [7.539, 4.683, 1.739], [5.956, 4.195, 10.357], [5.4, 7.026, 0.11], [9.916, 4.295, 3.633], [5.82, 1.212, 2.997], [4.589, 6.732, 8.497], [3.322, 9.238, 7.743], [6.287, 9.963, 1.005], [5.237, 8.644, 6.049], [7.556, 6.67, 8.887], [8.336, 7.327, 1.26], [3.586, 10.256, 2.347], [0.452, 9.133, 8.376], [10.306, 6.622, 8.019], [10.963, 8.841, 5.666], [1.169, 0.285, 0.918], [2.753, 4.421, 0.533], [10.916, 6.727, 2.25], [0.088, 2.914, 0.669], [2.565, 7.59, 2.11], [2.84, 9.822, 10.527], [3.584, 2.868, 4.514], [0.327, 5.578, 10.646], [9.26, 10.018, 1.765], [7.991, 1.336, 0.949], [3.869, 3.798, 8.588], [2.418, 2.783, 6.81], [0.722, 2.89, 4.741], [6.247, 6.2, 6.087], [2.28, 1.867, 10.028], [8.118, 8.668, 6.75], [7.647, 3.834, 7.79], [6.895, 3.755, 4.433], [6.16, 9.267, 3.545], [2.567, 6.902, 10.326], [0.558, 6.191, 5.191], [5.01, 4.018, 2.191], [3.002, 2.056, 1.956], [4.604, 1.126, 8.31], [5.299, 1.389, 0.174], [10.428, 3.346, 8.517], [5.451, 3.361, 6.542], [8.434, 9.481, 9.606], [8.815, 4.722, 10.074], [1.767, 0.404, 8.048], [9.911, 1.276, 3.151], [5.882, 9.507, 8.843], [10.544, 0.521, 9.912], [8.889, 7.32, 4.296], [8.812, 2.204, 5.812], [3.409, 5.734, 5.977], [1.985, 4.911, 2.96], [6.509, 0.36, 6.299], [8.511, 10.305, 4.469], [0.579, 9.244, 2.85], [6.176, 6.664, 3.294], [2.619, 8.735, 5.165]], "Sn": [[1.604, 9.786, 6.741], [1.641, 6.031, 1.143], [4.901, 10.436, 7.218], [1.957, 9.459, 1.343], [9.008, 2.194, 7.799], [9.908, 7.13, 6.066]]}}, "structure_relaxed_by_dft": {"cubic_cell_side_angstrom": 10.954, "positions_angstrom": {"Ga": [[4.576, 6.929, 6.66], [10.464, 3.946, 10.237], [8.83, 5.338, 8.268], [8.136, 10.541, 6.19], [9.815, 2.582, 4.371], [7.071, 4.555, 6.115], [3.688, 4.116, 6.609], [4.447, 0.756, 1.66], [7.383, 8.375, 8.463], [1.47, 0.162, 9.893], [2.219, 1.783, 5.248], [3.366, 3.652, 2.838], [9.958, 8.337, 1.449], [0.677, 4.608, 4.276], [6.24, 4.89, 3.167], [9.925, 10.115, 8.841], [1.92, 2.616, 0.643], [2.907, 1.976, 8.329]], "In": [[7.258, 5.864, 10.814], [10.532, 10.459, 4.108], [4.087, 8.369, 9.644], [0.67, 7.293, 9.424], [5.565, 1.964, 4.954], [6.944, 7.848, 4.935], [4.214, 9.657, 4.256], [5.854, 2.854, 8.637], [1.398, 7.587, 3.951], [6.177, 8.061, 1.731], [6.92, 0.031, 10.323], [4.094, 5.282, 10.037], [7.489, 10.837, 2.63], [9.005, 5.862, 2.736], [10.074, 0.94, 1.005], [6.506, 2.882, 1.021]], "O": [[0.359, 8.505, 0.193], [3.959, 0.408, 5.513], [8.803, 5.439, 6.338], [7.485, 1.498, 8.962], [9.452, 0.179, 7.346], [1.202, 0.225, 5.263], [7.537, 4.667, 1.746], [5.949, 4.185, 10.339], [5.387, 7.012, 0.113], [9.894, 4.284, 3.65], [5.814, 1.226, 2.977], [4.578, 6.721, 8.482], [3.31, 9.219, 7.733], [6.222, 9.971, 1.004], [5.233, 8.657, 6.041], [7.528, 6.635, 8.87], [8.302, 7.314, 1.261], [3.569, 10.215, 2.339], [0.472, 9.111, 8.371], [10.279, 6.621, 8.012], [10.94, 8.829, 5.67], [1.159, 0.297, 0.93], [2.747, 4.38, 0.566], [10.892, 6.691, 2.23], [0.074, 2.907, 0.697], [2.569, 7.569, 2.097], [2.84, 9.809, 10.51], [3.612, 2.928, 4.53], [0.342, 5.561, 10.61], [9.222, 9.992, 1.727], [7.961, 1.339, 0.936], [3.844, 3.805, 8.567], [2.383, 2.796, 6.784], [0.736, 2.838, 4.703], [6.208, 6.197, 6.053], [2.277, 1.862, 10.02], [8.108, 8.646, 6.733], [7.648, 3.81, 7.784], [6.904, 3.742, 4.424], [6.15, 9.274, 3.54], [2.576, 6.88, 10.321], [0.539, 6.18, 5.194], [5.007, 4.031, 2.168], [3.005, 2.02, 2.007], [4.59, 1.136, 8.292], [5.272, 1.408, 0.139], [10.426, 3.347, 8.471], [5.443, 3.372, 6.538], [8.408, 9.442, 9.602], [8.807, 4.693, 10.073], [1.761, 0.416, 8.011], [9.862, 1.254, 3.128], [5.868, 9.493, 8.821], [10.512, 0.532, 9.876], [8.872, 7.311, 4.276], [8.779, 2.173, 5.801], [3.352, 5.761, 5.959], [1.987, 4.933, 2.985], [6.484, 0.371, 6.276], [8.497, 10.264, 4.449], [0.568, 9.19, 2.846], [6.138, 6.672, 3.289], [2.622, 8.703, 5.158]], "Sn": [[1.597, 9.767, 6.722], [1.638, 6.004, 1.144], [4.88, 10.433, 7.207], [1.941, 9.436, 1.339], [9.004, 2.173, 7.787], [9.878, 7.127, 6.061]]}}, "run_times": ["melt and quench on the learned potential PET-MAD-S 1.6 (with VASP's single points, to correct its pressure), 6 runs (103 atoms): 2,333 to 7,913 s each on 16 vCPUs (AMD EPYC, Intel Xeon).", "r²SCAN+rVV10 relaxation in VASP, 6 runs (103 atoms): 1,681 to 10,515 s each on 16 vCPUs (AMD EPYC, Intel Xeon).", "r²SCAN response to a field in VASP, 4 runs (103 atoms): 1,510 to 3,728 s each on 16 vCPUs (AMD EPYC, Intel Xeon).", "r²SCAN+rVV10 force constants in VASP, 4 runs (103 atoms): 1,580 to 2,333 s each on 16 vCPUs (AMD EPYC).", "r²SCAN+rVV10 elastic constants in VASP, 6 runs (103 atoms): 2,816 to 6,065 s each on 16 vCPUs (AMD EPYC, Intel Xeon).", "HSE06 levels in VASP, 4 runs (103 atoms): 279 to 407 s each on 16 vCPUs (AMD EPYC, Intel Xeon).", "r²SCAN optical spectrum in VASP, 4 runs (103 atoms): 1,473 to 1,879 s each on 16 vCPUs (AMD EPYC, Intel Xeon)."]}